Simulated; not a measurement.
{"formula": "YSb", "space_group": "Fm-3m", "property": "the elastic constants, and the bulk, shear and Young's moduli", "method": {"name": "small strains, starting from the crystal as relaxed in revPBE+D3", "program": "our DFT code", "run_in": "revPBE+D3", "as_run": ["Our DFT code strained the relaxed crystal, in revPBE+D3."], "in_general": "The cell is strained slightly along each independent direction, its atoms are relaxed, and the elastic constants are read from the stresses, in the ground state's own method and magnetic order. The moduli are Hill's means for a dense polycrystal at 0 K. They say how a perfect crystal gives at first, and nothing of when it yields or breaks. Our DFT code, VASP or ABINIT gives the forces and stresses, and our own scripts fit the constants to them. Outside our DFT code they also relax the atoms, and they correct VASP's stress for its cutoff."}, "notes": ["Our DFT code strained the relaxed crystal, in revPBE+D3."], "caution": "Some of these results are doubtful; see the notes after them.", "structure": {"cell": {"a": 6.098}, "sites": [["Y", "4a", 0, 0, 0], ["Sb", "4b", 0.5, 0.5, 0.5]], "relaxed_in": "revPBE+D3", "starting_structure": "a measured one from the Crystallography Open Database"}, "values": {"bulk_modulus_in_GPa": 66, "shear_modulus_in_GPa": 39, "Young's_modulus_in_GPa": 98}, "notes_on_the_results": {"notes": ["Elastic constants in GPa (atoms relaxed under strains of about 2%): C₁₁ = 175, C₁₂ = 12.2, C₄₄ = 22.8.", "A polycrystal, by Hill's mean: bulk modulus 66.5 GPa, shear modulus 39.1 GPa, Young's modulus 98.1 GPa, Poisson's ratio 0.25. The crystal is so anisotropic that the mean is only a rough guide, since Reuss's and Voigt's bounds put the shear modulus between 32.0 and 46.2 GPa."]}, "run_times": {"this_calculation": ["Our DFT code, revPBE+D3 relaxation in a fixed cell for the elastic constants, 2 runs (2 atoms, 19×19×19 k-mesh, 1 step): 3 s each on 16 vCPUs (AMD EPYC)."]}}